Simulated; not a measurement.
{"formula": "TlYTe2", "space_group": "R-3m", "property": "infrared spectrum", "method": {"name": "r²SCAN+rVV10, from the harmonic vibrations at Γ and the Born charges, with the response to a field in r²SCAN", "program": "dft", "known_error": "In our tests of r²SCAN on 200 measured infrared and Raman lines of 41 crystals, half of the frequencies were within 1.6% and nine in ten within 7%, soft ones worst, but no intensity was compared with a measurement."}, "notes": ["By symmetry, the optical modes are A1g + Eg, seen in Raman spectra alone; and 2A2u + 2Eu, seen in infrared spectra alone.", "Only a few kinds of bond are examined in naming a mode's motion, so it may also stretch others.", "The lines are at their harmonic, transverse frequencies. Stability away from Γ wasn't calculated. Intensities are areas, averaged over directions and for a mole of the formula as it's written. A relative one has the largest as 100, and is null where symmetry forbids the line. Brackets give the direction of the field that is absorbed. Only the main shares of the kinetic energy are given.", "The values leave out spin–orbit coupling.", "The remaining notes are on the crystal's structure and ground state.", "Without spin–orbit coupling, a narrow gap in r²SCAN+rVV10 of a compound of Sb, Te, Hg or Tl can be too wide as well as too narrow.", "With spin–orbit coupling a gap in r²SCAN+rVV10 is usually too narrow, so it needn't be nearer the real one than the gap without."], "values": {"infrared_active_lines": 4, "strongest_line_cm-1": 130, "its_intensity_km_per_mol": 646, "total_intensity_km_per_mol": 935, "highest_polar_longitudinal_frequency_cm-1": 195, "lines": [{"frequency_cm-1": 46, "symmetry": "Eu (⊥ c)", "relative_intensity": 5, "raman_active": false, "kinetic_energy": "Tl 63%, Te 25%"}, {"frequency_cm-1": 64, "symmetry": "A2u (∥ c)", "relative_intensity": 18, "raman_active": false, "kinetic_energy": "Tl 61%, Te 36%"}, {"frequency_cm-1": 95, "symmetry": "Eg", "relative_intensity": null, "raman_active": true, "kinetic_energy": "Te 100%"}, {"frequency_cm-1": 119, "symmetry": "A1g", "relative_intensity": null, "raman_active": true, "kinetic_energy": "Te 100%"}, {"frequency_cm-1": 130, "symmetry": "Eu (⊥ c)", "relative_intensity": 100, "raman_active": false, "kinetic_energy": "Y 72%, Te 28%", "motion": "stretches Y–Te"}, {"frequency_cm-1": 178, "symmetry": "A2u (∥ c)", "relative_intensity": 21, "raman_active": false, "kinetic_energy": "Y 81%, Te 17%", "motion": "stretches Y–Te"}]}, "structure": {"cell": {"a": 4.414, "c": 24.259}, "sites": [["Tl", "3a", 0, 0, 0], ["Y", "3b", 0, 0, 0.5], ["Te", "6c", 0, 0, 0.2386]], "relaxed_in": "r²SCAN+rVV10", "starting_structure": "a calculated one from the Materials Project"}, "ground_state": {"method": "r²SCAN+rVV10", "program": "dft", "energy_above_hull_meV_per_atom": 0, "magnetic_order": "none"}, "notes_on_the_results": {"notes": ["The Born charges, as means over directions and each element's atoms, are 2.25 for Tl, 3.65 for Y and −2.95 for Te. A line's dipole needn't follow from the mean Born charges, since their principal values run from 1.77 to 3.20 for Tl and from 2.63 to 4.17 for Y."]}, "run_times": {"this_property": ["r²SCAN+rVV10 finite-difference Γ-point phonons with their ground state (4 atoms, 108 k-points): 12 s on 16 vCPUs (AMD EPYC).", "r²SCAN DFPT permittivity and Born charges with their ground state (4 atoms, 108 k-points, further k-points of its own for the field's response): 50 s on 4 vCPUs (AMD EPYC).", "Together these used 6.5 vCPU-minutes."]}}